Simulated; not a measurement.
{"formula": "MnCr2Se2S2", "space_group": "F-43m", "property": "infrared spectrum", "method": {"name": "r²SCAN, from the harmonic vibrations at Γ and the Born charges, with those charges from Berry phases, and with the electronic permittivity in HSE06", "program": "dft", "known_error": "In our tests of r²SCAN on 200 measured infrared and Raman lines of 41 crystals, half of the frequencies were within 1.6% and nine in ten within 7%, soft ones worst, but no intensity was compared with a measurement; none of those tests was on a magnet."}, "notes": ["In our tests HSE06's electronic permittivity was 5% below the measured one in MnO, and 7 to 25% below PBEsol+U's in four oxides.", "By symmetry, the optical modes are 3A1 + 3E, seen in Raman spectra alone; 7T2, seen in both Raman and infrared spectra; and 3T1, seen in neither.", "Only a few kinds of bond are examined in naming a mode's motion, so it may also stretch others.", "The lines are at their harmonic, transverse frequencies. Stability away from Γ wasn't calculated. Intensities are areas, averaged over directions and for a mole of the formula as it's written. A relative one has the largest as 100, and is null where symmetry forbids the line. Only the main shares of the kinetic energy are given.", "The remaining notes are on the crystal's structure and ground state.", "r²SCAN can choose the wrong magnetic order, or give one to a crystal that really has none."], "caution": "The crystal's structure or ground state is in some doubt; see the notes after the results.", "structure": {"cell": {"a": 10.378}, "sites": [["Mn", "4a", 0, 0, 0], ["Mn", "4c", 0.25, 0.25, 0.25], ["Cr", "16e", 0.6203, 0.6203, 0.6203], ["Se", "16e", 0.8642, 0.8642, 0.8642], ["S", "16e", 0.3864, 0.3864, 0.3864]], "relaxed_in": "r²SCAN", "starting_structure": "a calculated one from the Materials Project"}, "values": {"infrared_active_lines": 7, "strongest_line_cm-1": 293, "its_intensity_km_per_mol": 1113, "total_intensity_km_per_mol": 1724, "highest_polar_longitudinal_frequency_cm-1": 348, "lines": [{"frequency_cm-1": 104, "symmetry": "T1", "relative_intensity": null, "raman_active": false, "kinetic_energy": "Se 63%, Cr 29%"}, {"frequency_cm-1": 113, "symmetry": "T2", "relative_intensity": 1, "raman_active": true, "kinetic_energy": "Se 47%, Mn 33%"}, {"frequency_cm-1": 128, "symmetry": "T2", "relative_intensity": 1, "raman_active": true, "kinetic_energy": "Mn 70%"}, {"frequency_cm-1": 152, "symmetry": "E", "relative_intensity": null, "raman_active": true, "kinetic_energy": "Se 88%"}, {"frequency_cm-1": 184, "symmetry": "T1", "relative_intensity": null, "raman_active": false, "kinetic_energy": "S 44%, Se 32%, Cr 24%"}, {"frequency_cm-1": 210, "symmetry": "E", "relative_intensity": null, "raman_active": true, "kinetic_energy": "Cr 57%, S 35%"}, {"frequency_cm-1": 212, "symmetry": "T2", "relative_intensity": 0, "raman_active": true, "kinetic_energy": "Se 42%, S 26%, Cr 21%"}, {"frequency_cm-1": 226, "symmetry": "A1", "relative_intensity": null, "raman_active": true, "kinetic_energy": "Se 94%"}, {"frequency_cm-1": 247, "symmetry": "T2", "relative_intensity": 13, "raman_active": true, "kinetic_energy": "Mn 41%, Cr 31%, S 17%", "motion": "stretches Mn–Se"}, {"frequency_cm-1": 267, "symmetry": "T2", "relative_intensity": 2, "raman_active": true, "kinetic_energy": "Se 39%, Mn 26%, Cr 24%", "motion": "stretches Mn–Se"}, {"frequency_cm-1": 271, "symmetry": "E", "relative_intensity": null, "raman_active": true, "kinetic_energy": "S 65%, Cr 31%", "motion": "stretches Cr–S"}, {"frequency_cm-1": 272, "symmetry": "T1", "relative_intensity": null, "raman_active": false, "kinetic_energy": "S 49%, Cr 47%", "motion": "stretches Cr–S"}, {"frequency_cm-1": 289, "symmetry": "A1", "relative_intensity": null, "raman_active": true, "kinetic_energy": "Cr 79%, S 16%"}, {"frequency_cm-1": 293, "symmetry": "T2", "relative_intensity": 100, "raman_active": true, "kinetic_energy": "S 52%, Cr 43%", "motion": "stretches Cr–S"}, {"frequency_cm-1": 330, "symmetry": "T2", "relative_intensity": 36, "raman_active": true, "kinetic_energy": "S 60%, Cr 36%", "motion": "stretches Cr–S"}, {"frequency_cm-1": 346, "symmetry": "A1", "relative_intensity": null, "raman_active": true, "kinetic_energy": "S 83%, Cr 17%", "motion": "stretches Cr–S"}]}, "ground_state": {"method": "r²SCAN", "program": "dft", "energy_above_hull_meV_per_atom": 11, "magnetic_order": "ferrimagnetic"}, "notes_on_the_results": {"notes": ["The Born charges, as means over directions and each element's atoms, are 2.12 for Mn, 2.18 for Cr, −1.20 for Se and −2.04 for S. A line's dipole needn't follow from the mean Born charges, since their principal values run from 1.60 to 3.33 for Cr. A flat surface's strongest phonon polariton, at which the permittivity is −1, lies at 345 cm⁻¹, and most of its motion is that of lines of higher frequency than the one at 293 cm⁻¹.", "The remaining notes are on the crystal's structure and ground state.", "Without a U, the gap in r²SCAN of a compound with moments on an open d shell can be several times too narrow."]}, "run_times": {"this_property": ["r²SCAN finite-difference Γ-point phonons with their ground state (14 atoms, 5×5×5 k-mesh, spin-polarised): 35 min on 4 vCPUs (AMD EPYC 7R43).", "r²SCAN single point with Berry-phase polarisation, 9 runs (14 atoms, 5×5×5 k-mesh, spin-polarised): 37 s to 2.6 min each on 4 vCPUs, summing to 12 min.", "HSE06 single point (14 atoms, 3×3×3 k-mesh, spin-polarised): 40 s on 16 vCPUs (Intel Xeon).", "HSE06 DFPT permittivity and Born charges with their ground state (14 atoms, 3×3×3 k-mesh, further k-points of its own for the field's response, spin-polarised): 3.7 min on 32 vCPUs (AMD EPYC).", "Together these used 5.2 vCPU-hours."]}}